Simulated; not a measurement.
{"formula": "Sr2Rh3PtGe4", "space_group": "P-4m2", "property": "electric field gradients and quadrupole couplings", "method": {"name": "r²SCAN", "program": "dft", "known_error": "These runs use's own PAW data, which differ from the ground state's."}, "notes": ["The gradients are for atoms at rest. Vzz is the tensor's principal value of largest size. A coupling is the size of eQVzz/h, for the isotope's tabulated quadrupole moment Q (Stone, IAEA, INDC(NDS)-0833, 2021). A site's number counts its element's sites in the structure's order.", "Spin–orbit coupling is left out, which can move the gradients at and beside Pt. In our tests it moved some heavy elements' by next to nothing, and Bi's in Bi₂Se₃ by over half.", "We haven't compared a gradient at Pt with measurement, so the known error doesn't cover it."], "caution": "Some of these results are doubtful; see the notes after them.", "structure": {"cell": {"a": 4.278, "c": 10.323}, "sites": [["Sr", "2g", 0, 0.5, 0.2543], ["Rh", "1a", 0, 0, 0], ["Rh", "2g", 0, 0.5, 0.6244], ["Pt", "1b", 0.5, 0.5, 0], ["Ge", "1c", 0.5, 0.5, 0.5], ["Ge", "1d", 0, 0, 0.5], ["Ge", "2g", 0, 0.5, 0.8692]], "relaxed_in": "r²SCAN", "starting_structure": "a calculated one from the Alexandria database"}, "values": {"sites": {"Sr": {"Vzz_1e21_V_per_m2": 1.55, "asymmetry": 0.02, "isotope": "87Sr", "quadrupole_coupling_size_MHz": 11.4, "highest_NQR_line_MHz": 1.9}, "Rh1": {"Vzz_1e21_V_per_m2": -0.58, "asymmetry": 0.0}, "Rh2": {"Vzz_1e21_V_per_m2": -3.7, "asymmetry": 0.1}, "Pt": {"Vzz_1e21_V_per_m2": 7.48, "asymmetry": 0.0, "Vzz_axis": "along c"}, "Ge1": {"Vzz_1e21_V_per_m2": -8.34, "asymmetry": 0.0, "isotope": "73Ge", "quadrupole_coupling_size_MHz": 39.5, "highest_NQR_line_MHz": 6.59}, "Ge2": {"Vzz_1e21_V_per_m2": -8.45, "asymmetry": 0.0, "isotope": "73Ge", "quadrupole_coupling_size_MHz": 40.0, "highest_NQR_line_MHz": 6.67}, "Ge3": {"Vzz_1e21_V_per_m2": -4.56, "asymmetry": 0.38, "isotope": "73Ge", "quadrupole_coupling_size_MHz": 21.6, "highest_NQR_line_MHz": 3.56}}}, "ground_state": {"method": "r²SCAN", "program": "dft", "energy_above_hull_meV_per_atom": 98, "magnetic_order": "none"}, "notes_on_the_results": {"notes": ["By Löwdin's projections in the DFT code, Pt's d orbitals hold 8.96 electrons, and dxy + dx²−y² − (dxz + dyz)/2 − dz² is −0.11, with z along the axis of Vzz. These counts move charge from anions to cations, so they compare only between sites with like neighbours, and to about 0.03 electron. A positive imbalance makes Vzz more positive, but uneven p orbitals, which aren't counted, often outweigh it.", "The gradient at Pt is what is left of large parts that cancel.", "At Sr, Rh1, Rh2, Ge1, Ge2 and Ge3, a coarser mesh of k-points may change the gradient by up to a quarter, or by 0.04 × 10²¹ V/m² where it is small."]}, "run_times": {"this_property": ["r²SCAN single point with electric field gradients (10 atoms, 2,250 k-points): 2.8 min on 4 vCPUs (Intel Xeon).", "r²SCAN single point with electric field gradients on a coarser k-mesh as a check (10 atoms, 968 k-points): 69 s on 4 vCPUs (Intel Xeon).", "r²SCAN single point (10 atoms, 512 k-points): 72 s on 4 vCPUs (Intel Xeon).", "Together these used 21 vCPU-minutes."]}}